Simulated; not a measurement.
{"formula": "MgNbMn4", "space_group": "F-43m", "property": "electric field gradients and quadrupole couplings", "method": {"name": "r²SCAN", "program": "dft", "known_error": "In our tests on 74 crystals, none a known magnet or with a U, 83 quadrupole couplings lay typically 10% from the measured ones, but small ones can be far off, and in four salts with nearly degenerate d orbitals Fe's Mössbauer splittings were mostly 1.6 to 3 times too large."}, "notes": ["The gradients are for atoms at rest. Vzz is the tensor's principal value of largest size. A coupling is the size of eQVzz/h, for the isotope's tabulated quadrupole moment Q (Stone, IAEA, INDC(NDS)-0833, 2021).", "The gradients are those of the magnetic state, whose order, uneven filling of the orbitals or slight distortion can give a site a gradient or an asymmetry that the structure's symmetry forbids. Where it makes a site's atoms differ, the largest is given. An NQR line leaves out the hyperfine field of that order, which would split it.", "The remaining notes are on the crystal's structure and ground state.", "r²SCAN can give a metal moments that are too large, or that the real one lacks, and can choose the wrong order."], "caution": "Some of these results are doubtful; see the notes after them.", "structure": {"cell": {"a": 7.04}, "sites": [["Mg", "4a", 0, 0, 0], ["Nb", "4c", 0.25, 0.25, 0.25], ["Mn", "16e", 0.6257, 0.6257, 0.6257]], "relaxed_in": "r²SCAN", "starting_structure": "a calculated one from the Alexandria database"}, "values": {"sites": {"Mg": {"Vzz_1e21_V_per_m2": -0.11, "asymmetry": 0.0, "isotope": "25Mg", "quadrupole_coupling_size_MHz": 0.546, "highest_NQR_line_MHz": 0.164}, "Nb": {"Vzz_1e21_V_per_m2": -3.86, "asymmetry": 0.0, "isotope": "93Nb", "quadrupole_coupling_size_MHz": 29.9, "highest_NQR_line_MHz": 4.98}, "Mn": {"Vzz_1e21_V_per_m2": -3.21, "asymmetry": 0.67, "Vzz_axis": "towards a neighbouring Mn", "isotope": "55Mn", "quadrupole_coupling_size_MHz": 25.6, "highest_NQR_line_MHz": 7.16}}}, "ground_state": {"method": "r²SCAN", "program": "dft", "energy_above_hull_meV_per_atom": 109, "magnetic_order": "antiferromagnetic"}, "notes_on_the_results": {"notes": ["By Löwdin's projections, Mn's d orbitals hold 5.85 electrons, and dxy + dx²−y² − (dxz + dyz)/2 − dz² is −0.10, with z along the axis of Vzz. These counts move charge from anions to cations, so they compare only between sites with like neighbours, and to about 0.03 electron. A positive imbalance makes Vzz more positive, but uneven p orbitals, which aren't counted, often outweigh it.", "At Mg and Nb, a coarser mesh of k-points may change the gradient by up to a quarter, or by 0.04 × 10²¹ V/m² where it is small.", "The remaining notes are on the crystal's structure and ground state.", "In its magnetic order, a distortion strains the crystal by up to 0.5% and shifts atoms by up to 0.03 Å, which is averaged out in the structure that is given."]}, "run_times": {"this_property": ["r²SCAN single point with electric field gradients, 2 runs (12 atoms, spin-polarised): 21 s (490 k-points) and 45 s (1,134 k-points) on 16 vCPUs (AMD EPYC).", "r²SCAN single point (12 atoms, 490 k-points, spin-polarised): 29 s on 16 vCPUs (AMD EPYC).", "Together these used 25 vCPU-minutes."]}}